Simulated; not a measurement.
{"formula": "LaZn3Ti4O12", "space_group": "Im-3", "property": "magnetic ground state among collinear orders", "method": {"name": "r²SCAN+U (U = 1.4 eV on Ti)", "program": "dft", "known_error": "On oxides and halides with a U in our tests, it told rightly whether a magnet has a net moment or is an antiferromagnet in 158 of 184, missed measured ordered moments by 0.3 μB on average, and gave an order to 10 of 11 that really have none. Its competing phases and elements may have used any of our builds. Put on one zero, their energies agreed within 0.13 meV per atom in nine of ten, but about one magnetic run in fifty ended in another state."}, "notes": ["The moments are spins alone, and a site's is that within a sphere whose radius is about 0.4 of its atom's shortest bond.", "The polarisation is averaged over about 0.1 eV."], "caution": "Some of these results are doubtful; see the notes after them.", "structure": {"cell": {"a": 7.513}, "sites": [["La", "2a", 0, 0, 0], ["Zn", "6b", 0, 0.5, 0.5], ["Ti", "8c", 0.25, 0.25, 0.25], ["O", "24g", 0, 0.1827, 0.3005]], "relaxed_in": "r²SCAN+U (U = 1.4 eV on Ti)", "starting_structure": "a calculated one from the Open Quantum Materials Database"}, "values": {"magnetic_order": "ferromagnetic", "kind_of_order_is_decided_in_this_method": true, "net_moment_μB_per_formula_unit": 1.0, "magnetisation_T": 0.055, "site_moments_μB": {"Ti": 0.2}, "spin_polarisation_at_fermi_level_percent": 100, "whole_band_gap_of_the_insulating_spin_eV": 3.05, "list_of_orders": [{"order": "parallel spins", "energy_meV_per_magnetic_atom": 0}, {"order": "spins opposed in half of the Ti–Ti pairs at 5.31 Å (0.2 μB on only half of the Ti)", "energy_meV_per_magnetic_atom": 9.7}, {"order": "no moments", "energy_meV_per_magnetic_atom": 16.9}]}, "ground_state": {"method": "r²SCAN+U", "program": "dft", "energy_above_hull_meV_per_atom": 60}, "notes_on_the_results": {"notes": ["By their coarse meshes of k-points, the list's energies can be several meV off.", "The pairs that O bridges at over 140° are Ti–O–Ti at 3.76 Å (143°).", "This is the lowest state found from six collinear starts. The list's distances and energies, per Ti, are from rougher runs with fewer k-points, on the structure relaxed from parallel spins. With the two compared states relaxed and with the full k-points, the best other state lies 4.7 meV per Ti higher.", "The Ti ions lie on a symmetry axis and, by a rough count from the net moment, may have their d level partly filled, and no run started from a Jahn–Teller distortion that alternates from ion to ion. So r²SCAN+U could have missed a gap that needs such a distortion, or an order of the orbitals or charges.", "The electrons with a U may settle in several states, and this is the lowest that a search found in this cell.", "The ground state's Fermi level lies about 0.8 eV above a gap of about 2.1 eV, with 1 electron between them for every 20 atoms. It is a half-metal, with its gap in the minority spin.", "The crystal comes out as a metal with its U, which suits insulators: a U favours moments, and an order of charges or orbitals that would open a gap can be missed."]}}